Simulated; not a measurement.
{"material": "amorphous SiO₂/largely crystalline HfO₂ with an oxide layer of 75% Pr and 25% Ba", "family": "dipole layers between amorphous silica and largely crystalline hafnia", "design": {"dopant": "Ba", "codopant": "Pr", "share": 75}, "added_cations_1e14_per_cm2": {"Ba": 1.81, "Pr": 5.44}, "method": "Learned potentials made this structure. NEP89 quenched the two films, and PET-MAD relaxed them, and then, with every mass set to 25 u, melted the middle of the stack at 5000 K, held it at 3200 K for 4.5 ps, cooled it to 1400 K in 9 ps and then to 100 K, and relaxed it. r²SCAN in our DFT code at 500 eV (PAW, Γ point, dipole correction) then relaxed it for up to 12 steps, towards 0.12 eV/Å. Atoms tagged 0 stayed where the potentials put them, and those tagged 2 moved as one body. The undoped stacks' and crystalline oxides' values were calculated beforehand in our DFT code, with the same PAW files. A threshold shift is the vacuum step of a blank, which is the same stack with a layer of HfO₂, less this stack's. The learned potential is poor for open 4f shells, so it melted La in place of Pr, and only the DFT relaxation tells the two apart. There Pr is trivalent, with its 4f electrons held in the core, so their levels are left out of the gap.", "check_against_measurements": "This method missed its check: for six elements, differences between mean shifts were 0.32 V off, where 0.25 was allowed and predicting no change gives 0.44. That supports a large change's direction, and not its size. The other quantities are unchecked. No measured shift was compared for Ba. No measured shift was compared for Pr.", "limits": "There is no silicon channel, gate metal or fixed charge, and the layer was put at the interface by hand. The potentials have no explicit long-range electrostatics. PET-MAD's energies favour large dipoles more than r²SCAN's do, so it probably exaggerates differences between layers. The slab's free faces can set its gap. The melt's height is fixed by an assumed volume for each oxide, which the added thickness mostly repeats.", "note": "This is one small glass. Its step scatters from glass to glass by 0.6 to 1.2 V, depending on the layer, so only the mean of many is a prediction. A state's shares are as our DFT code divides it among the atoms, and another division would give other shares.", "caution": "Some of these results are doubtful; see the notes after them.", "zero_of_the_shifts": "The blank only adds HfO₂ to HfO₂, which should shift nothing, yet its vacuum step lies 0.26 ± 0.05 V from that of the stack with no layer, for an unknown cause. So the zero of these shifts is unsure by about that much, and those from the blank were mostly more negative than the measured ones.", "threshold_shift_of_all_cells_V": {"mean": -0.905, "standard_error": 0.081, "cells": 128, "mean_from_the_stack_with_no_layer": -0.641}, "r2SCAN": {"vacuum_step_hafnia_less_silica_eV": -0.927, "slab_gap_eV": 3.749, "highest_filled_state_shares": {"O": 0.93, "Si": 0.0, "Hf": 0.04, "Pr": 0.03, "Ba": 0.0}, "lowest_empty_state_shares": {"O": 0.52, "Si": 0.09, "Hf": 0.14, "Pr": 0.24, "Ba": 0.02}, "threshold_shift_V": -0.039, "largest_force_left_eV_per_angstrom": 0.41, "dopants": {"Ba": {"effective_coordination_number": 6.44, "oxygen_bond_angstrom": 2.668, "share_of_its_oxygens_on_Si": 0.87, "share_of_its_oxygens_on_Hf": 0.13}, "Pr": {"effective_coordination_number": 5.9, "oxygen_bond_angstrom": 2.422, "share_of_its_oxygens_on_Si": 0.41, "share_of_its_oxygens_on_Hf": 0.69}}, "Si_O_Si_bridges": 41, "oxygens_on_one_Si": 14, "O_O_bonds": 0}, "HSE06_on_that_structure": {"vacuum_step_hafnia_less_silica_eV": -1.05, "slab_gap_eV": 4.726}, "structure_from_the_learned_potentials": {"cell_angstrom": [10.5, 10.5, 29.0], "elements": "O Si Si Si O O O Si O O O O O O O Si O O Si Si O O Si O O Si O O Si O Si O Si O Si O O O Si O O O O O Si Si O O O Si O O O O Si O O Si O O O O O Si O Si O Si Si Si O O O O Hf O O O Hf Hf O Hf O Hf Hf O O Hf O O O O Hf O O O O Hf Hf O O O Hf O O Hf O O O O Hf O Hf Hf O O Hf Hf Hf O O O O O O O O O Hf O O Hf Hf Hf Hf O O O O Hf O O O O Pr Pr O O O O Ba O O Pr Pr O O Pr Pr O O Ba O", "tags": "0001010110010101001110110111000101111000000100001001010101111010110001011212121111122222121211121222222211212221121212112122121111212212112221111111111111111111111", "positions_angstrom": [[7.743, 0.365, 5.344], [9.655, 6.299, 7.963], [7.18, 1.645, 6.219], [8.601, 5.867, 10.817], [1.966, 5.513, 5.546], [2.33, 3.561, 9.39], [10.245, 7.582, 7.178], [4.245, 1.842, 11.442], [2.765, 1.514, 10.726], [6.762, 8.245, 5.15], [7.498, 1.3, 7.797], [4.9, 3.38, 11.118], [8.402, 5.485, 7.312], [6.873, 9.665, 12.702], [0.429, 5.288, 7.885], [10.046, 3.198, 11.663], [3.124, 0.401, 6.571], [3.268, 7.054, 7.309], [5.17, 1.809, 14.321], [1.377, 5.689, 15.777], [7.117, 5.194, 10.513], [9.973, 4.476, 5.593], [4.512, 7.235, 10.817], [5.077, 0.546, 15.334], [5.882, 6.712, 7.137], [7.586, 3.129, 13.334], [8.502, 6.942, 12.021], [7.256, 10.065, 9.912], [1.796, 0.036, 7.441], [5.55, 1.588, 6.02], [4.544, 6.226, 7.895], [1.616, 7.124, 16.54], [3.195, 3.532, 7.987], [9.961, 9.291, 11.911], [5.881, 4.695, 11.503], [9.262, 6.678, 9.501], [0.032, 1.839, 15.535], [1.057, 1.199, 8.335], [6.973, 10.341, 8.346], [4.412, 6.795, 5.01], [4.245, 4.676, 7.513], [9.366, 8.758, 5.158], [4.045, 2.17, 8.096], [5.453, 8.501, 10.871], [7.913, 9.271, 5.739], [8.308, 4.665, 5.915], [7.144, 5.593, 5.112], [2.264, 9.379, 8.486], [3.74, 3.822, 17.159], [2.872, 6.86, 5.731], [5.365, 10.351, 7.988], [4.696, 6.399, 9.447], [7.734, 9.245, 7.388], [5.265, 0.668, 11.067], [6.051, 6.814, 5.525], [9.699, 4.691, 11.086], [7.751, 3.126, 5.889], [9.74, 7.866, 12.707], [8.594, 2.586, 12.118], [2.664, 9.65, 17.802], [7.736, 9.481, 19.281], [1.903, 3.441, 6.975], [0.172, 2.301, 10.44], [0.908, 4.65, 6.452], [0.672, 3.225, 12.788], [6.273, 9.862, 11.246], [0.64, 10.018, 6.47], [0.274, 8.526, 5.978], [4.538, 0.976, 7.138], [1.582, 2.094, 9.68], [1.712, 7.989, 5.34], [9.394, 8.183, 14.298], [7.794, 7.351, 16.698], [2.167, 5.715, 22.168], [9.938, 2.383, 19.849], [10.14, 2.22, 21.962], [0.896, 7.673, 20.227], [2.168, 9.216, 22.171], [5.053, 2.42, 19.815], [4.189, 5.917, 19.929], [6.198, 4.0, 20.324], [10.472, 5.718, 19.802], [3.664, 7.952, 19.641], [3.634, 9.214, 23.569], [6.298, 0.472, 22.467], [7.413, 2.223, 22.169], [4.886, 5.721, 21.984], [6.298, 7.47, 22.467], [0.676, 2.493, 18.3], [4.929, 0.468, 23.941], [4.887, 3.259, 14.937], [7.744, 3.972, 23.985], [9.593, 8.973, 19.909], [10.307, 5.814, 15.29], [0.91, 3.912, 20.36], [7.411, 9.221, 22.172], [5.767, 1.738, 17.96], [3.634, 2.214, 23.569], [8.89, 2.22, 23.549], [10.183, 7.47, 23.916], [7.742, 0.473, 23.984], [10.139, 5.719, 21.962], [3.633, 5.715, 23.566], [4.885, 9.22, 21.986], [9.874, 6.003, 17.893], [4.06, 0.626, 17.267], [2.486, 7.464, 23.985], [0.101, 0.372, 20.093], [2.486, 3.965, 23.984], [4.929, 7.466, 23.942], [1.054, 0.465, 22.45], [7.061, 4.418, 16.958], [1.976, 7.891, 18.426], [1.054, 3.965, 22.447], [2.186, 5.812, 18.987], [2.485, 0.464, 23.99], [5.26, 4.833, 16.301], [8.89, 5.719, 23.549], [2.35, 3.658, 18.493], [3.327, 1.717, 18.87], [10.184, 3.966, 23.918], [8.931, 7.11, 20.123], [10.181, 0.47, 23.917], [4.929, 3.968, 23.943], [3.648, 3.966, 20.056], [4.886, 2.222, 21.986], [5.828, 0.512, 20.354], [6.058, 7.309, 20.361], [5.398, 9.076, 19.781], [2.549, 1.187, 16.151], [2.168, 2.214, 22.171], [9.669, 7.41, 16.38], [1.053, 7.466, 22.447], [8.89, 9.219, 23.549], [7.29, 0.358, 17.866], [7.413, 5.72, 22.17], [5.08, 5.855, 18.218], [9.029, 4.193, 19.561], [7.744, 7.469, 23.984], [6.298, 3.97, 22.468], [10.139, 9.22, 21.962], [2.384, 5.272, 14.608], [1.269, 4.354, 16.724], [8.001, 10.181, 16.197], [1.082, 8.618, 10.304], [6.422, 8.457, 15.181], [6.66, 4.35, 12.858], [6.623, 1.825, 13.564], [4.917, 5.979, 11.836], [10.441, 8.706, 17.975], [2.193, 5.288, 12.098], [5.451, 9.58, 17.816], [8.447, 3.433, 14.59], [2.036, 2.847, 14.788], [0.608, 0.471, 17.243], [5.339, 6.574, 15.355], [3.995, 1.773, 13.075], [9.316, 3.705, 16.63], [7.38, 5.814, 18.848], [0.574, 7.089, 12.233], [2.978, 7.6, 11.038], [9.022, 0.384, 13.809], [8.732, 1.645, 18.346]]}, "structure_after_r2SCAN": {"cell_angstrom": [10.5, 10.5, 29.0], "elements": "O Si Si Si O O O Si O O O O O O O Si O O Si Si O O Si O O Si O O Si O Si O Si O Si O O O Si O O O O O Si Si O O O Si O O O O Si O O Si O O O O O Si O Si O Si Si Si O O O O Hf O O O Hf Hf O Hf O Hf Hf O O Hf O O O O Hf O O O O Hf Hf O O O Hf O O Hf O O O O Hf O Hf Hf O O Hf Hf Hf O O O O O O O O O Hf O O Hf Hf Hf Hf O O O O Hf O O O O Pr Pr O O O O Ba O O Pr Pr O O Pr Pr O O Ba O", "tags": "0001010110010101001110110111000101111000000100001001010101111010110001011212121111122222121211121222222211212221121212112122121111212212112221111111111111111111111", "positions_angstrom": [[7.743, 0.365, 5.344], [9.655, 6.299, 7.963], [7.18, 1.645, 6.219], [8.582, 5.863, 10.756], [1.966, 5.513, 5.546], [2.353, 3.555, 9.4], [10.245, 7.582, 7.178], [4.235, 1.704, 11.33], [2.714, 1.396, 10.622], [6.762, 8.245, 5.15], [7.498, 1.3, 7.797], [4.954, 3.226, 11.051], [8.402, 5.485, 7.312], [6.774, 9.522, 12.676], [0.429, 5.288, 7.885], [10.039, 3.214, 11.584], [3.124, 0.401, 6.571], [3.268, 7.054, 7.309], [5.16, 1.649, 14.067], [1.301, 5.622, 15.442], [7.118, 5.128, 10.458], [9.973, 4.476, 5.593], [4.644, 7.178, 10.838], [5.178, 0.382, 15.069], [5.882, 6.712, 7.137], [7.52, 2.958, 13.164], [8.537, 6.963, 11.94], [7.286, 10.142, 9.913], [1.796, 0.036, 7.441], [5.55, 1.588, 6.02], [4.544, 6.226, 7.895], [1.562, 7.04, 16.223], [3.195, 3.532, 7.987], [9.936, 9.415, 11.765], [5.909, 4.583, 11.455], [9.168, 6.655, 9.448], [0.099, 1.763, 15.299], [1.057, 1.199, 8.335], [6.973, 10.341, 8.346], [4.412, 6.795, 5.01], [4.245, 4.676, 7.513], [9.366, 8.758, 5.158], [4.045, 2.17, 8.096], [5.765, 8.282, 10.646], [7.913, 9.271, 5.739], [8.308, 4.665, 5.915], [7.144, 5.593, 5.112], [2.264, 9.379, 8.486], [3.675, 3.673, 16.758], [2.872, 6.86, 5.731], [5.365, 10.351, 7.988], [4.531, 6.339, 9.46], [7.734, 9.245, 7.388], [5.105, 0.405, 10.966], [6.051, 6.814, 5.525], [9.718, 4.728, 11.059], [7.751, 3.126, 5.889], [9.776, 7.951, 12.489], [8.594, 2.573, 11.963], [2.67, 9.539, 17.535], [7.724, 9.384, 18.988], [1.903, 3.441, 6.975], [0.143, 2.342, 10.34], [0.908, 4.65, 6.452], [0.697, 3.224, 12.67], [6.289, 9.74, 11.178], [0.64, 10.018, 6.47], [0.274, 8.526, 5.978], [4.538, 0.976, 7.138], [1.557, 2.107, 9.63], [1.712, 7.989, 5.34], [9.516, 8.201, 14.104], [7.741, 7.268, 16.443], [2.15, 5.58, 21.83], [9.956, 2.265, 19.527], [10.123, 2.085, 21.624], [0.887, 7.552, 19.894], [2.15, 9.08, 21.833], [5.025, 2.306, 19.489], [4.188, 5.801, 19.607], [6.192, 3.869, 19.981], [10.448, 5.598, 19.469], [3.674, 7.819, 19.284], [3.616, 9.079, 23.23], [6.28, 0.336, 22.129], [7.396, 2.087, 21.831], [4.868, 5.585, 21.646], [6.28, 7.334, 22.129], [0.69, 2.406, 17.981], [4.911, 0.333, 23.603], [4.939, 3.1, 14.679], [7.726, 3.836, 23.647], [9.577, 8.853, 19.581], [10.224, 5.72, 14.979], [0.895, 3.794, 20.037], [7.393, 9.086, 21.834], [5.765, 1.642, 17.652], [3.616, 2.079, 23.231], [8.873, 2.084, 23.211], [10.165, 7.334, 23.578], [7.725, 0.337, 23.646], [10.121, 5.583, 21.624], [3.615, 5.579, 23.228], [4.868, 9.085, 21.647], [9.82, 5.902, 17.58], [4.058, 0.5, 16.963], [2.468, 7.329, 23.647], [0.127, 0.25, 19.749], [2.468, 3.829, 23.646], [4.911, 7.331, 23.604], [1.036, 0.329, 22.112], [7.096, 4.373, 16.618], [1.966, 7.775, 18.108], [1.036, 3.829, 22.109], [2.178, 5.702, 18.66], [2.468, 0.329, 23.652], [5.279, 4.738, 15.993], [8.873, 5.583, 23.211], [2.344, 3.583, 18.152], [3.305, 1.616, 18.52], [10.166, 3.831, 23.579], [8.924, 6.999, 19.804], [10.163, 0.334, 23.579], [4.911, 3.833, 23.605], [3.636, 3.85, 19.72], [4.869, 2.086, 21.648], [5.804, 0.384, 20.01], [6.048, 7.163, 20.011], [5.401, 8.943, 19.443], [2.621, 0.939, 15.744], [2.151, 2.078, 21.833], [9.602, 7.348, 16.089], [1.035, 7.33, 22.109], [8.872, 9.084, 23.211], [7.295, 0.274, 17.587], [7.395, 5.585, 21.832], [5.062, 5.671, 17.896], [9.024, 4.053, 19.184], [7.726, 7.334, 23.646], [6.28, 3.835, 22.13], [10.121, 9.084, 21.624], [2.332, 5.221, 14.292], [1.228, 4.294, 16.407], [8.01, 10.046, 15.958], [1.561, 9.167, 10.664], [6.316, 8.433, 14.994], [6.717, 4.307, 12.814], [6.485, 1.688, 13.095], [4.948, 5.858, 11.791], [10.423, 8.632, 17.655], [2.113, 5.367, 11.815], [5.462, 9.452, 17.472], [8.266, 2.914, 14.532], [2.078, 2.801, 14.59], [0.688, 0.366, 16.987], [5.264, 6.454, 15.063], [3.885, 1.598, 12.933], [9.354, 3.583, 16.407], [7.378, 5.682, 18.526], [0.665, 7.295, 11.981], [3.253, 7.783, 11.282], [9.016, 0.385, 13.728], [8.769, 1.528, 18.019]]}, "notes_on_the_results": {"known_limit": "Where our DFT code holds a lanthanide's 4f shell in the core, it uses pslibrary's PAW files with an added f projector. That projector was set by agreement with VASP, so a repeat in VASP isn't wholly independent. "}, "run_times": ["melt and quench of 2 cells with the learned potential PET-MAD, 64 runs (163 atoms): 4,009 to 5,451 s each on 4 vCPUs (AMD EPYC).", "r²SCAN relaxation in our DFT code, 128 runs (163 atoms): 138 to 1,197 s each on 16 vCPUs (AMD EPYC, Intel Xeon).", "HSE06 single point in our DFT code, 4 runs (163 atoms): 580 to 788 s each on 16 vCPUs (AMD EPYC)."]}